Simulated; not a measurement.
{"formula": "PbBi2F8", "space_group": "C2/m", "property": "orbital make-up of the electronic states", "method": {"name": "r²SCAN, with Löwdin's projections of the states", "program": "our DFT code", "known_error": "In our tests on 61 crystals, our DFT code and VASP agreed within 0.05 eV on a centre and 1 point on a share nine times in ten, but another choice of orbitals often changes a share by 10 to 60% of itself, and typically moves a centre by 0.1 eV, or by 0.3 for an early metal's d and 0.7 for a metal's p."}, "notes": ["Our DFT code projects the states on free atoms' orbitals, made orthogonal by Löwdin's method, and our own script averages over energy, so counts and shares are approximate.", "A shell's centre is the mean energy of the middle 80% of its filled states, over all its element's atoms, and its marks are the means around their 10% and 90% points. Its count includes its share of the bonds, so a formally empty shell has one too.", "What a shell has below the lowest energy that is counted, as in the 2s bands of N, O and F, is left out, so its count can be short.", "Energies are from the valence-band top, and states are counted down to −12 eV, or −17 for Pb 6s and Bi 6s. A shell may have gaps between its marks, so its centre is a mean and needn't be a level. Weight in a distant band can pull a mark far out, and the centre too.", "The shares of the highest filled and the lowest empty state are means over any states that are degenerate with them. Those within 0.3 eV can differ, since a flatter band nearby can outweigh that state.", "The rest of the states lies in shells that aren't named, such as most elements' outer s, or in no orbital, as between the atoms.", "These states are calculated without spin–orbit coupling, which would split Bi 6p and Pb 6p.", "The remaining notes are on the crystal's structure and ground state.", "Without spin–orbit coupling, the gap in r²SCAN of a compound of Pb, Bi or Po can be far wider than the real one, as it is in PbTe and Bi₂Te₃.", "With spin–orbit coupling a gap in r²SCAN is usually too narrow, so it needn't be nearer the real one than the gap without."], "structure": {"cell": {"a": 7.137, "b": 10.592, "c": 4.339, "beta": 102.54}, "sites": [["Pb", "2a", 0, 0, 0], ["Bi", "4h", 0, 0.3208, 0.5], ["F", "4g", 0, 0.2424, 0], ["F", "4i", 0.3677, 0, 0.1921], ["F", "8j", 0.1862, 0.1357, 0.5754]], "relaxed_in": "r²SCAN", "starting_structure": "a calculated one from the Alexandria database"}, "values": {"filled_shells": {"Pb 6s": {"electrons_per_atom": 1.9, "centre_eV": -4.87, "lower_mark_eV": -6.3, "upper_mark_eV": -1.0}, "Pb 6p": {"electrons_per_atom": 0.6, "centre_eV": -3.48, "lower_mark_eV": -4.4, "upper_mark_eV": -2.2}, "Bi 6s": {"electrons_per_atom": 1.9, "centre_eV": -7.13, "lower_mark_eV": -9.3, "upper_mark_eV": -0.4}, "Bi 6p": {"electrons_per_atom": 0.9, "centre_eV": -4.15, "lower_mark_eV": -4.8, "upper_mark_eV": -3.0}, "F 2p": {"electrons_per_atom": 5.6, "centre_eV": -2.76, "lower_mark_eV": -4.6, "upper_mark_eV": -1.3}}, "shares_within_0.3_eV_of_the_valence_band_top_percent": {"F 2p": 71, "Bi 6s": 27, "Bi 6p": 1, "the rest": 1}, "shares_within_0.3_eV_of_the_conduction_band_bottom_percent": {"Bi 6p": 50, "Pb 6p": 29, "F 2p": 10, "the rest": 10}, "shares_of_the_highest_filled_state_percent": {"F 2p": 71, "Bi 6s": 28, "the rest": 1}, "shares_of_the_lowest_empty_state_percent": {"Pb 6p": 55, "Bi 6p": 24, "F 2p": 9, "the rest": 12}}, "ground_state": {"method": "r²SCAN", "program": "our DFT code", "energy_above_hull_meV_per_atom": 33, "magnetic_order": "none"}, "run_times": {"this_property": ["Our DFT code, r²SCAN single point with density of states (11 atoms, 150 k-points, 1,300-point k-mesh for the density of states): 25 s on 16 vCPUs (Intel Xeon)."]}}